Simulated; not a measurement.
{"formula": "Ti2Ni3Pt4", "space_group": "C2/m", "property": "magnetic moments under pressure", "method": {"name": "r²SCAN, from cells of slightly less and more volume with the shape and atoms relaxed, at 0 K", "program": "dft", "known_error": "In our tests of r²SCAN on three strongly magnetic metals, the net moment's fall with pressure was within 12% of the measured one in two of them, but three times too small in YFe₂, and in 29 crystals whose d ln m/d ln V was 1 or more, another meta-GGA found no magnetic order in half, and typically differed by a factor of two in the rest."}, "notes": ["The values leave out spin–orbit coupling.", "The remaining notes are on the crystal's structure and ground state.", "r²SCAN can give a metal moments that are too large, or that the real one lacks, and can choose the wrong order."], "caution": "The crystal's structure or ground state is in some doubt; see the notes after the results.", "values": {"log_moment_slope_with_log_volume": 4.62, "hydrostatic_bulk_modulus_GPa": 228}, "structure": {"cell": {"a": 8.436, "b": 3.827, "c": 7.98, "beta": 107.47}, "sites": [["Ti", "4i", 0.3295, 0, 0.7739], ["Ni", "2a", 0, 0, 0], ["Ni", "4i", 0.3366, 0, 0.4557], ["Pt", "4i", 0.0086, 0, 0.3365], ["Pt", "4i", 0.3352, 0, 0.1113]], "relaxed_in": "r²SCAN", "starting_structure": "a calculated one from the Alexandria database"}, "ground_state": {"method": "r²SCAN", "program": "dft", "energy_above_hull_meV_per_atom": 73, "magnetic_order": "ferromagnetic", "kind_of_order_is_decided_in_this_method": false}, "notes_on_the_results": {"notes": ["With 2% less and more volume (steps of 0.02 in ln V), and the shape and atoms relaxed, in the same magnetic order, the pressure changes by +4.78 and −4.35 GPa, which is a bulk modulus of 228 GPa. Each 1% of volume changes a by 0.32%, b by 0.31% and c by 0.35%, and the angles too.", "The integral of the spin density's size, which is 0.18 μB per atom, changes by −9.84% when squeezed and by +8.63% when stretched, so d ln m/d ln V is 4.62. The net moment changes by −0.102 and +0.081 μB per formula unit.", "The remaining notes are on the crystal's structure and ground state.", "The magnetic order is undecided, since the lowest states are too close to rank with confidence."]}, "run_times": {"this_property": ["r²SCAN relaxation in a fixed cell, 7 runs (9 atoms, 768 k-points, spin-polarised): from 18 s (2 steps) to 93 s (4 steps) on 16 vCPUs, summing to 7.3 min."]}}